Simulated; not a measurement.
{"formula": "Hf5MnRu4", "space_group": "P4/mmm", "property": "magnetic ordering temperature, exchange couplings and magnons", "method": {"name": "r²SCAN linear response, with a classical Monte Carlo", "program": "The DFT code and UppASD 6.0.2"}, "notes": ["The spins are turned slightly, with all the electrons free to relax, and the energy is mapped on E = −Σ J e·e over pairs of unit vectors, so a positive J favours parallel spins.", "The Curie–Weiss temperature is much rougher than an ordering temperature, and can have the wrong sign where couplings compete.", "A coupling's neighbours are the number of such pairs that an atom of its first site has, on average.", "The values leave out spin–orbit coupling."], "caution": "Some of these results are doubtful; see the notes after them.", "values": {"curie_temperature_K": 50, "mean_field_temperature_K": 75, "curie_weiss_temperature_K": 75, "model_keeps_the_order": true, "magnon_bandwidth_meV": 250, "mean_spins_with_what_they_induce_μB": {"Mn": 0.2}, "chief_couplings": [{"pair": "Mn–Mn", "distance_Å": 3.21, "neighbours": 4, "J_meV": 2.46}, {"pair": "Mn–Mn", "distance_Å": 4.54, "neighbours": 4, "J_meV": 1.12}, {"pair": "Mn–Mn", "distance_Å": 6.42, "neighbours": 4, "J_meV": 0.61}, {"pair": "Mn–Mn", "distance_Å": 7.18, "neighbours": 8, "J_meV": 0.25}, {"pair": "Mn–Mn", "distance_Å": 16.72, "neighbours": 8, "J_meV": 0.03}]}, "structure": {"cell": {"a": 3.211, "c": 16.088}, "sites": [["Hf", "1a", 0, 0, 0], ["Hf", "2g", 0, 0, 0.2026], ["Hf", "2g", 0, 0, 0.4048], ["Mn", "1d", 0.5, 0.5, 0.5], ["Ru", "2h", 0.5, 0.5, 0.1003], ["Ru", "2h", 0.5, 0.5, 0.3004]], "relaxed_in": "r²SCAN", "starting_structure": "a calculated one from the Alexandria database"}, "ground_state": {"method": "r²SCAN", "program": "dft", "energy_above_hull_meV_per_atom": 28, "magnetic_order": "ferromagnetic", "kind_of_order_is_decided_in_this_method": false}, "notes_on_the_results": {"notes": ["No d or f shell in it has a moment of over 0.25 μB, so the model takes the atoms with the largest moments for its spins. Such moments needn't act as rigid spins, so its temperatures may be far off.", "In this calculation it is a metal.", "All of one atom's couplings add up to: Mn +19.5 meV. The model fades them out between 12 and 24 Å, and each sum is of the faded ones, though the chief couplings are given whole.", "In the model this order is stable against every small turn, so no spiral, canting or other order lies lower.", "In one direction its order has next to no stiffness, since its layers or chains are hardly coupled or since couplings cancel, and a lone layer or chain of such spins never quite orders. So the Monte Carlo's figure is only an estimate: the temperature at which the order spreads across the finite sample that was simulated, or across one of its layers. Whether and where the real crystal orders would depend on its anisotropy and on quantum fluctuations, which are left out.", "The magnons are from linear spin-wave theory without anisotropy, and the stiffness D of ħω = Dq² is 524 meV Å², the geometric mean of three principal values that run from 120 to 1100. That is an exchange stiffness A of 0.25 pJ/m. But the long waves depend too much on distant couplings for that to be given as a value. The higher magnons would be broadened by the electrons' spin flips. The model holds these small moments at a fixed size, so its magnons may be far off.", "The response is on a k-mesh of 675 points, with a smearing of 0.1 eV.", "Moments this small change their size as they turn, which the model leaves out, so the temperatures may be wrong by a factor of two or more.", "A metal's distant couplings converge slowly. In our test on 142 metals of up to 16 atoms, by the force theorem, a k-mesh 1.5 times as fine, with the couplings faded out by 36 Å, changed the mean-field temperature by a median 1%. It changed those stiffnesses and magnon speeds that we would give as values by a median 3%, and one in ten by over 14%, and it reversed the order's stability against small turns in 9 of the metals.", "The remaining notes are on the crystal's structure and ground state.", "The magnetic order is undecided, since the lowest states are too close to rank with confidence. DFT often gives a metal weak moments that the real one lacks, so this one's may not be real."]}, "run_times": {"this_property": ["r²SCAN single point (10 atoms, 98 k-points, spin-polarised, light settings): 19 s on 4 vCPUs (AMD EPYC).", "r²SCAN single point with exchange couplings (10 atoms, 675 k-points, spin-polarised): 4.0 min on 16 vCPUs (Intel Xeon).", "UppASD, classical Heisenberg Monte Carlo temperature scan with the model's ground state and spin waves (1 spin and 185 couplings per cell, supercells of some thousands of spins): 6.7 min on 2 vCPUs (AMD EPYC).", "Together these used 79 vCPU-minutes."]}}